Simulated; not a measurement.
{"formula": "BiTeI", "space_group": "P3m1", "property": "Seebeck coefficient against doping and temperature", "of": {"carriers": "electrons"}, "method": {"name": "Boltzmann equation at a constant relaxation time, on r²SCAN's bands with spin–orbit coupling and without rVV10", "program": "The DFT code and BoltzTraP2 26.3.1", "known_error": "In our tests on 18 doped crystals with gaps under 1 eV in r²SCAN, it missed 76 measured coefficients by 24 μV/K in the median, and nine in ten by under 100."}, "notes": ["BoltzTraP2 interpolated the bands from 350 k-points that symmetry leaves distinct, and misses further points near the edges by about 5 meV.", "The undoped values hang on the gap, and the coefficient above all on the assumption that electrons and holes have the same relaxation time. At 300 K they hold only for a perfect crystal, since a real one's defects can outnumber so few carriers.", "Each mass is that of one parabolic band with as many electrons and the same conductivity or Seebeck coefficient. Those are of the electrons alone, and count the undoped crystal's own among them.", "The values without an axis are for grains of all orientations side by side.", "While one sign of carrier conducts, the coefficient depends on how the relaxation time changes with energy, and not on its length. The second set of values has scattering in proportion to the density of states, which in doped crystals missed measurements by more, nearly always falling short, and sometimes had the wrong sign.", "Doping only moves the Fermi level in the static crystal's bands, which is crude at 10²¹ per cm³. Phonon drag and polarons are left out, and whether the crystal can be so doped or so heated isn't calculated.", "The remaining notes are on the crystal's structure and ground state.", "The ground state's two gaps alone don't show whether spin–orbit coupling has inverted the bands.", "Without spin–orbit coupling, the gap in r²SCAN+rVV10 of a compound of Pb, Bi or Po can be far wider than the real one, as it is in PbTe and Bi₂Te₃.", "With spin–orbit coupling a gap in r²SCAN+rVV10 is usually too narrow, unless the bands are inverted, so it needn't be nearer the real one than the gap without."], "caution": "Some of these results are doubtful; see the notes after them.", "structure": {"cell": {"a": 4.357, "c": 7.012}, "sites": [["Bi", "1a", 0, 0, 0], ["Te", "1b", "1/3", "2/3", 0.2426], ["I", "1c", "2/3", "1/3", 0.7005]], "relaxed_in": "r²SCAN+rVV10", "starting_structure": "a calculated one from the Materials Project"}, "values": {"net_doping_per_cm3": [1e+18, 1e+19, 1e+20, 1e+21], "seebeck_coefficient_microvolt_per_K": {"300 K": [-351, -158, -55, null], "600 K": [-233, -243, -105, null], "900 K": [-88, -208, -148, null]}, "seebeck_coefficient_with_scattering_by_density_of_states_microvolt_per_K": {"300 K": [-328, -133, -2, null], "600 K": [-285, -191, -33, null], "900 K": [-188, -194, -68, null]}, "seebeck_coefficient_by_axis_microvolt_per_K": {"a": {"300 K": [-352, -159, -57, null], "600 K": [-253, -246, -108, null], "900 K": [-117, -222, -149, null]}, "c": {"300 K": [-340, -146, -9, null], "600 K": [-15, -195, -39, null], "900 K": [195, -5, -99, null]}}, "conductivity_over_relaxation_time_1e18_per_ohm_m_s": {"300 K": [0.11, 1.1, 8.2, null], "600 K": [0.18, 0.95, 7.7, null], "900 K": [0.78, 1.2, 7.1, null]}, "conductivity_over_relaxation_time_by_axis_1e18_per_ohm_m_s": {"a": {"300 K": [0.15, 1.5, 12, null], "600 K": [0.24, 1.3, 11, null], "900 K": [1.1, 1.6, 10, null]}, "c": {"300 K": [0.026, 0.24, 0.99, null], "600 K": [0.045, 0.18, 0.85, null], "900 K": [0.22, 0.22, 0.75, null]}}, "undoped_seebeck_coefficient_microvolt_per_K": {"300 K": -116, "600 K": -80, "900 K": -64}, "undoped_seebeck_coefficient_with_scattering_by_density_of_states_microvolt_per_K": {"300 K": -324, "600 K": -230, "900 K": -182}, "undoped_seebeck_coefficient_by_axis_microvolt_per_K": {"a": {"300 K": -155, "600 K": -112, "900 K": -95}, "c": {"300 K": 183, "600 K": 185, "900 K": 217}}, "undoped_conductivity_over_relaxation_time_1e18_per_ohm_m_s": {"300 K": 0.0021, "600 K": 0.14, "900 K": 0.75}, "undoped_conductivity_over_relaxation_time_by_axis_1e18_per_ohm_m_s": {"a": {"300 K": 0.0027, "600 K": 0.19, "900 K": 1.0}, "c": {"300 K": 0.0007, "600 K": 0.045, "900 K": 0.22}}, "undoped_carriers_of_each_sign_per_cm3": {"300 K": 1.1e+16, "600 K": 9.1e+17, "900 K": 5.9e+18}, "fermi_level_above_the_conduction_band_bottom_eV": {"300 K": [-0.05, 0.02, 0.2, null], "600 K": [-0.13, -0.02, 0.17, null], "900 K": [-0.13, -0.07, 0.14, null]}, "conductivity_mass_in_electron_masses": {"300 K": [0.25, 0.27, 0.34, null], "600 K": [0.29, 0.3, 0.37, null], "900 K": [0.34, 0.34, 0.4, null]}, "seebeck_mass_in_electron_masses": {"300 K": [0.33, 0.31, 0.4, null], "600 K": [0.33, 0.33, 0.41, null], "900 K": [0.37, 0.38, 0.43, null]}, "highest_power_factor_over_relaxation_time_1e10_W_per_m_K2_s": {"300 K": 2.7, "600 K": 8.6, "900 K": 16}, "doping_at_that_power_factor_per_cm3": {"300 K": 9e+18, "600 K": 1e+20, "900 K": 2e+20}, "seebeck_coefficient_at_that_power_factor_microvolt_per_K": {"300 K": -164, "600 K": -93, "900 K": -120}, "with_a_coefficient_of_at_least_100_microvolt_per_K": {"highest_power_factor_over_relaxation_time_1e10_W_per_m_K2_s": {"600 K": 8.6}, "doping_at_that_power_factor_per_cm3": {"600 K": 1e+20}, "seebeck_coefficient_at_that_power_factor_microvolt_per_K": {"600 K": -101}}, "gap_of_these_bands_eV": 0.36}, "ground_state": {"method": "r²SCAN+rVV10", "program": "dft", "energy_above_hull_meV_per_atom": 0, "magnetic_order": "none"}, "notes_on_the_results": {"notes": ["The undoped crystal's own electrons and holes change the coefficient by 10 μV/K or more up to 10¹⁸ per cm³ at 600 K and up to 10¹⁹ at 900 K, and the second set's often at heavier doping and lower temperature too. Those values hang on the gap, and on giving electrons and holes the same relaxation time. r²SCAN usually makes a gap too narrow. HSE06 gives these bands a gap of 0.44 eV.", "The bands have a gap of 0.36 eV, against a gap of 1.49 eV without spin–orbit coupling.", "Within 0.3 eV of their bottom, the conduction bands have minima at a point near k = (0.03, 0, 0.5) (one valley, in one spin–orbit branch). Here k is in the reciprocal axes of the conventional cell. Valleys with a barrier of under 15 meV between them count as one. Where the coupling parts the spins, a valley that is named for a point may lie beside it.", "A null Seebeck coefficient at one doping is where the Fermi level would lie over 0.5 eV beyond the gap, which wasn't calculated.", "The highest power factor is sought among the dopings of 10¹⁷ to 10²¹ per cm³ that give the coefficient the carriers' own sign, and leave the Fermi level within 0.5 eV of the gap. At 600 K its coefficient is under 100 μV/K in size, so the carriers' own conduction of heat would leave a poor thermoelectric."]}, "run_times": {"this_property": ["r²SCAN single point, 2 runs (3 atoms): 4 s (108 k-points) and 10 s (450 k-points) on 4 vCPUs (Intel Xeon 6975P-C).", "r²SCAN single point with band energies, 6 runs (3 atoms, 108 k-points): from 4 s (bands at 3 k-points) to 10 s (bands at 19 k-points) on 4 vCPUs, summing to 40 s.", "r²SCAN+SOC single point with band energies, 2 runs (3 atoms, 108 k-points): 28 s (bands at 54 k-points) and 28 s (bands at 69 k-points) on 4 vCPUs (Intel Xeon).", "r²SCAN+SOC single point with band energies, 2 runs (3 atoms, 108 k-points): 8 s (bands at 147 k-points) and 11 s (bands at 112 k-points) on 16 vCPUs.", "BoltzTraP2, band interpolation and Boltzmann transport (3 atoms, 8 bands, 350 irreducible k-points): 25 s on 4 vCPUs (AMD EPYC).", "BoltzTraP2, band interpolation and search for valleys (3 atoms, 8 bands, 350 irreducible k-points): 21 s on 4 vCPUs (AMD EPYC).", "Together these used 15 vCPU-minutes."]}}